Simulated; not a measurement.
{"formula": "EuCuAs", "space_group": "P6_3/mmc", "property": "plasma frequency and Fermi velocity", "method": {"name": "r²SCAN", "program": "The DFT code and BoltzTraP2 26.3.1", "known_error": "In our tests on 28 metals, its plasma frequencies missed the measured ones by 13% in the median and were mostly too high, most of all in the magnets Fe and FeSn, at 1.7 and 2.6 times the measured."}, "notes": ["BoltzTraP2 interpolated the bands from 2208 irreducible k-points. The sums over the Fermi surface are at 300 K, without spin–orbit coupling. The plasma frequency is Drude's, unscreened. All electrons are taken to have one mean free path λ, which isn't calculated. Correlations that make electrons heavier are left out.", "These are the figures of the magnetic order that is given, and can change much with that order.", "The remaining notes are on the crystal's structure and ground state.", "r²SCAN puts Eu's filled 4f levels too high, which narrows the gap of a compound of divalent Eu or closes it, and its volume can be 5% too small.", "r²SCAN can choose the wrong magnetic order in a metal."], "structure": {"cell": {"a": 4.184, "c": 8.326}, "sites": [["Eu", "2a", 0, 0, 0], ["Cu", "2c", "1/3", "2/3", 0.25], ["As", "2d", "1/3", "2/3", 0.75]], "relaxed_in": "r²SCAN", "starting_structure": "a calculated one from the Materials Project"}, "values": {"plasma_frequency_eV": 1.54, "rms_fermi_velocity_1e5_m_per_s": 2.65, "resistivity_times_mean_free_path_1e-16_ohm_m2": 58.2, "lowest_plasma_frequency_eV": 0.97, "highest_plasma_frequency_eV": 1.75, "resistivity_times_mean_free_path_along_best_axis_1e-16_ohm_m2": 46.1, "resistivity_times_mean_free_path_along_worst_axis_1e-16_ohm_m2": 122, "spin_polarisation_of_current_percent": 94}, "ground_state": {"method": "r²SCAN", "program": "dft", "energy_above_hull_meV_per_atom": 0, "magnetic_order": "ferromagnetic"}, "notes_on_the_results": {"notes": ["The plasma frequency is 1.75 eV in the ab plane and 0.97 along c, with a root mean square of 1.54.", "The resistivity times λ is 46.1 × 10⁻¹⁶ Ω m² in the ab plane and 122 along c, with a harmonic mean of 58.2.", "The mean plasma frequency is 1.51 eV for the majority spin and 0.26 eV for the minority spin, which add in squares. In these sums the two spins have 0.27 and 0.00 states per eV and atom. With one relaxation time, the current's spin polarisation is 94%, in favour of the majority spin."]}, "run_times": {"this_property": ["r²SCAN single point with band energies (6 atoms, 864 k-points, bands at 64 k-points, spin-polarised): 32 s on 4 vCPUs (AMD EPYC).", "r²SCAN single point with band energies, 12 runs (6 atoms, 864 k-points, spin-polarised): from 16 s (bands at 150 k-points) to 27 s (bands at 552 k-points) on 16 vCPUs (AMD EPYC), summing to 4.2 min.", "BoltzTraP2, band interpolation and Boltzmann transport, 5 runs (6 atoms): from 10 s (22 bands, 150 irreducible k-points) to 70 s (22 bands, 2,208 irreducible k-points) on 4 vCPUs (AMD EPYC), summing to 2.1 min.", "Together these used 78 vCPU-minutes."]}}